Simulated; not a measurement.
{"material": "amorphous SiO₂/largely crystalline HfO₂ with an oxide layer of 75% Ba and 25% Nb", "family": "dipole layers between amorphous silica and largely crystalline hafnia", "design": {"dopant": "Nb", "codopant": "Ba", "share": 75}, "added_cations_1e14_per_cm2": {"Ba": 5.44, "Nb": 1.81}, "method": "Learned potentials made this structure. NEP89 quenched the two films, and PET-MAD relaxed them, and then, with every mass set to 25 u, melted the middle of the stack at 5000 K, held it at 3200 K for 4.5 ps, cooled it to 1400 K in 9 ps and then to 100 K, and relaxed it. r²SCAN at 500 eV (PAW, Γ point, dipole correction) then relaxed it for up to 12 steps, towards 0.12 eV/Å. Atoms tagged 0 stayed where the potentials put them, and those tagged 2 moved as one body. The undoped stacks' and crystalline oxides' values were calculated beforehand in the DFT code, with the same PAW files. A threshold shift is the vacuum step of a blank, which is the same stack with a layer of HfO₂, less this stack's.", "check_against_measurements": "This method missed its check: for six elements, differences between mean shifts were 0.32 V off, where 0.25 was allowed and predicting no change gives 0.44. That supports a large change's direction, and not its size. The other quantities are unchecked. No measured shift was compared for Ba. No measured shift was compared for Nb.", "limits": "There is no silicon channel, gate metal or fixed charge, and the layer was put at the interface by hand. The potentials have no explicit long-range electrostatics. PET-MAD's energies favour large dipoles more than r²SCAN's do, so it probably exaggerates differences between layers. The slab's free faces can set its gap. The melt's height is fixed by an assumed volume for each oxide, which the added thickness mostly repeats.", "note": "This is one small glass. Its step scatters from glass to glass by 0.6 to 1.2 V, depending on the layer, so only the mean of many is a prediction. A state's shares are as the DFT code divides it among the atoms, and another division would give other shares.", "zero_of_the_shifts": "The blank only adds HfO₂ to HfO₂, which should shift nothing, yet its vacuum step lies 0.26 ± 0.05 V from that of the stack with no layer, for an unknown cause. So the zero of these shifts is unsure by about that much, and those from the blank were mostly more negative than the measured ones.", "threshold_shift_of_all_cells_V": {"mean": -1.18, "standard_error": 0.075, "cells": 127, "mean_from_the_stack_with_no_layer": -0.92}, "r2SCAN": {"vacuum_step_hafnia_less_silica_eV": -0.928, "slab_gap_eV": 4.281, "highest_filled_state_shares": {"O": 0.94, "Si": 0.02, "Hf": 0.0, "Ba": 0.04, "Nb": 0.0}, "lowest_empty_state_shares": {"O": 0.35, "Si": 0.01, "Hf": 0.04, "Ba": 0.02, "Nb": 0.57}, "threshold_shift_V": -1.458, "largest_force_left_eV_per_angstrom": 0.103, "dopants": {"Ba": {"effective_coordination_number": 6.06, "oxygen_bond_angstrom": 2.759, "share_of_its_oxygens_on_Si": 0.42, "share_of_its_oxygens_on_Hf": 0.55}, "Nb": {"effective_coordination_number": 4.41, "oxygen_bond_angstrom": 1.917, "share_of_its_oxygens_on_Si": 0.2, "share_of_its_oxygens_on_Hf": 0.5}}, "Si_O_Si_bridges": 43, "oxygens_on_one_Si": 10, "O_O_bonds": 0}, "structure_from_the_learned_potentials": {"cell_angstrom": [10.5, 10.5, 30.0], "elements": "O Si Si Si O O O Si O O O Si Si O Si O Si Si Si O Si O O Si O O O Si Si O O O O O Si O O Si O O Si O O O O Si O O Si O O O O Si O Si O O O Si Si O O Si O O O O O O O O Hf O O Hf O O O O Hf O O Hf Hf O Hf O O O Hf O Hf O O O O O Hf O Hf O O O Hf O O Hf O O Hf Hf O O Hf O O O O Hf Hf O O O O Hf O Hf O O Hf O O O Hf O O O Hf O Hf O O Hf O O O O Ba Nb O Ba Ba Nb Ba O O Ba Ba O O O O", "tags": "1110001111100100011011100101100111000101100000110010101100000111001000012121221112122112221111122121211122121111212222112211112222121122222211211111111111111111111", "positions_angstrom": [[4.55, 1.732, 14.566], [3.182, 4.513, 11.523], [6.407, 7.39, 9.357], [1.159, 3.825, 6.14], [6.919, 7.622, 6.155], [6.469, 1.469, 6.377], [10.172, 3.716, 9.781], [10.46, 4.558, 12.223], [7.725, 6.004, 13.004], [7.77, 10.432, 11.34], [2.404, 1.306, 13.004], [8.874, 3.632, 6.465], [10.361, 4.846, 8.64], [4.781, 3.665, 16.332], [3.841, 4.795, 5.943], [1.033, 4.197, 7.726], [7.846, 0.888, 7.054], [7.247, 0.856, 10.134], [4.635, 9.886, 10.113], [4.77, 3.497, 5.544], [8.378, 6.616, 11.672], [9.939, 1.09, 10.165], [4.731, 8.573, 17.436], [8.081, 8.376, 7.039], [1.217, 0.791, 8.376], [9.674, 5.706, 11.287], [1.856, 8.238, 7.557], [5.165, 2.12, 16.082], [0.514, 0.007, 9.597], [8.982, 2.022, 6.758], [10.392, 9.069, 9.009], [4.757, 1.316, 17.413], [5.444, 8.459, 10.137], [8.827, 8.153, 11.98], [2.26, 1.358, 7.274], [3.602, 4.779, 7.542], [3.718, 9.927, 8.767], [8.219, 9.531, 12.687], [2.317, 4.683, 5.351], [7.777, 2.377, 10.551], [3.234, 2.463, 13.844], [7.567, 8.204, 8.598], [1.594, 2.268, 6.125], [10.159, 4.002, 5.513], [4.715, 6.122, 5.622], [6.066, 3.047, 6.427], [1.982, 9.312, 13.319], [5.636, 0.68, 10.088], [0.318, 7.854, 8.033], [0.245, 6.421, 8.806], [1.461, 10.28, 10.871], [8.157, 9.908, 6.498], [2.383, 3.088, 15.08], [4.162, 3.597, 8.485], [9.713, 3.069, 12.113], [2.403, 10.336, 12.209], [7.372, 3.883, 5.903], [3.384, 2.216, 8.086], [7.768, 0.681, 8.64], [3.17, 9.232, 7.39], [5.41, 7.195, 6.632], [3.785, 3.96, 10.049], [7.177, 6.541, 10.516], [9.426, 2.548, 10.593], [5.585, 6.609, 8.147], [2.811, 0.039, 6.497], [3.789, 3.475, 12.688], [9.612, 7.793, 6.912], [8.996, 4.578, 7.788], [4.389, 8.449, 6.7], [5.712, 3.369, 7.999], [3.877, 10.006, 11.535], [4.127, 10.494, 24.22], [9.784, 8.537, 17.697], [5.6, 10.495, 22.835], [2.859, 10.441, 20.477], [2.835, 8.751, 24.593], [8.12, 6.993, 22.641], [1.99, 8.556, 16.273], [6.786, 8.746, 20.974], [10.394, 6.592, 17.458], [8.123, 3.494, 22.642], [2.03, 1.808, 20.955], [4.127, 3.494, 24.223], [6.712, 5.247, 23.127], [4.738, 3.217, 19.766], [8.205, 3.155, 16.657], [5.595, 6.995, 22.833], [0.028, 1.744, 24.643], [0.028, 8.745, 24.646], [5.907, 1.714, 19.073], [7.905, 3.939, 14.83], [5.589, 5.111, 19.274], [7.097, 1.642, 20.849], [1.458, 7.314, 18.813], [2.874, 10.495, 22.635], [5.275, 8.743, 24.648], [1.532, 8.808, 21.018], [9.379, 3.494, 24.224], [7.007, 10.344, 18.774], [1.461, 5.249, 23.121], [4.032, 5.513, 20.48], [3.854, 6.826, 15.243], [1.526, 5.156, 20.987], [1.465, 1.746, 23.12], [0.343, 6.998, 22.83], [6.494, 7.027, 19.027], [6.715, 1.744, 23.128], [3.896, 8.421, 20.236], [9.37, 6.073, 19.264], [5.53, 8.896, 19.242], [8.044, 6.979, 20.418], [5.599, 3.495, 22.836], [1.68, 5.827, 16.599], [1.464, 8.747, 23.119], [0.348, 10.496, 22.83], [0.026, 5.246, 24.646], [5.273, 5.246, 24.649], [9.789, 0.528, 19.734], [2.842, 3.636, 20.43], [9.377, 6.995, 24.223], [8.125, 10.488, 22.643], [6.758, 1.795, 15.918], [4.723, 0.3, 19.947], [9.507, 1.814, 16.67], [8.148, 10.381, 20.539], [2.872, 3.497, 22.639], [9.382, 10.492, 24.222], [8.086, 5.247, 24.597], [8.088, 1.747, 24.598], [0.273, 9.255, 19.26], [2.832, 5.251, 24.592], [7.038, 3.422, 18.428], [10.281, 5.092, 13.71], [6.713, 8.745, 23.126], [2.868, 7.004, 22.637], [0.347, 3.497, 22.831], [2.836, 1.748, 24.592], [4.124, 6.996, 24.221], [5.276, 1.744, 24.649], [2.534, 6.946, 20.482], [7.145, 6.774, 15.462], [8.086, 8.744, 24.599], [2.897, 4.248, 16.859], [4.075, 5.713, 17.875], [3.589, 5.993, 11.88], [9.845, 7.115, 15.48], [6.871, 9.297, 13.529], [0.803, 0.327, 15.361], [3.294, 7.44, 16.841], [2.172, 3.582, 18.547], [5.366, 7.244, 13.214], [7.718, 9.324, 16.095], [8.548, 5.798, 14.909], [7.16, 2.064, 13.33], [1.881, 10.333, 18.817], [9.2, 10.37, 13.647], [1.583, 6.943, 13.897], [9.304, 3.449, 20.242], [9.285, 8.608, 20.544], [9.2, 4.998, 16.764], [1.514, 4.413, 11.714], [6.94, 5.26, 20.891]]}, "structure_after_r2SCAN": {"cell_angstrom": [10.5, 10.5, 30.0], "elements": "O Si Si Si O O O Si O O O Si Si O Si O Si Si Si O Si O O Si O O O Si Si O O O O O Si O O Si O O Si O O O O Si O O Si O O O O Si O Si O O O Si Si O O Si O O O O O O O O Hf O O Hf O O O O Hf O O Hf Hf O Hf O O O Hf O Hf O O O O O Hf O Hf O O O Hf O O Hf O O Hf Hf O O Hf O O O O Hf Hf O O O O Hf O Hf O O Hf O O O Hf O O O Hf O Hf O O Hf O O O O Ba Nb O Ba Ba Nb Ba O O Ba Ba O O O O", "tags": "1110001111100100011011100101100111000101100000110010101100000111001000012121221112122112221111122121211122121111212222112211112222121122222211211111111111111111111", "positions_angstrom": [[4.432, 1.611, 14.348], [3.132, 4.541, 11.473], [6.404, 7.377, 9.337], [1.159, 3.825, 6.14], [6.919, 7.622, 6.155], [6.469, 1.469, 6.377], [10.17, 3.659, 9.732], [10.418, 4.469, 12.182], [7.593, 5.878, 12.876], [7.825, 10.353, 11.279], [2.353, 1.368, 12.689], [8.874, 3.632, 6.465], [10.361, 4.846, 8.64], [4.674, 3.438, 16.25], [3.841, 4.795, 5.943], [1.033, 4.197, 7.726], [7.846, 0.888, 7.054], [7.259, 0.808, 10.124], [4.643, 9.857, 10.106], [4.77, 3.497, 5.544], [8.308, 6.498, 11.586], [9.954, 1.042, 10.164], [4.476, 8.262, 17.139], [8.081, 8.376, 7.039], [1.217, 0.791, 8.376], [9.62, 5.598, 11.228], [1.856, 8.238, 7.557], [5.024, 1.9, 15.886], [0.524, -0.021, 9.582], [8.982, 2.022, 6.758], [10.392, 9.069, 9.009], [4.582, 0.975, 17.113], [5.455, 8.442, 10.119], [8.804, 8.016, 11.893], [2.26, 1.358, 7.274], [3.602, 4.779, 7.542], [3.718, 9.927, 8.767], [8.191, 9.389, 12.603], [2.317, 4.683, 5.351], [7.779, 2.332, 10.53], [3.147, 2.411, 13.656], [7.567, 8.204, 8.598], [1.594, 2.268, 6.125], [10.159, 4.002, 5.513], [4.715, 6.122, 5.622], [6.066, 3.047, 6.427], [2.05, 9.395, 13.366], [5.649, 0.652, 10.115], [0.318, 7.854, 8.033], [0.245, 6.421, 8.806], [1.456, 10.13, 10.831], [8.157, 9.908, 6.498], [2.255, 2.897, 14.915], [4.162, 3.597, 8.485], [9.727, 2.971, 12.077], [2.4, 10.314, 12.145], [7.372, 3.883, 5.903], [3.384, 2.216, 8.086], [7.768, 0.681, 8.64], [3.17, 9.232, 7.39], [5.41, 7.195, 6.632], [3.779, 3.948, 10.039], [7.15, 6.436, 10.416], [9.43, 2.497, 10.558], [5.585, 6.609, 8.147], [2.811, 0.039, 6.497], [3.762, 3.544, 12.66], [9.612, 7.793, 6.912], [8.996, 4.578, 7.788], [4.389, 8.449, 6.7], [5.712, 3.369, 7.999], [3.877, 9.962, 11.512], [3.942, 10.05, 23.906], [9.57, 8.211, 17.561], [5.415, 10.051, 22.521], [2.726, 10.006, 20.182], [2.65, 8.308, 24.278], [7.935, 6.549, 22.327], [1.693, 8.294, 16.047], [6.602, 8.322, 20.66], [10.192, 6.287, 17.248], [7.938, 3.05, 22.328], [1.865, 1.366, 20.648], [3.943, 3.051, 23.909], [6.527, 4.803, 22.812], [4.558, 2.782, 19.475], [8.033, 2.917, 16.456], [5.41, 6.552, 22.519], [-0.156, 1.3, 24.329], [-0.157, 8.302, 24.331], [5.739, 1.311, 18.796], [7.752, 3.706, 14.612], [5.419, 4.699, 19.011], [6.908, 1.215, 20.553], [1.356, 6.99, 18.498], [2.689, 10.052, 22.32], [5.09, 8.299, 24.334], [1.391, 8.365, 20.716], [9.194, 3.05, 23.909], [6.841, 9.932, 18.461], [1.276, 4.805, 22.807], [3.903, 5.032, 20.298], [3.483, 6.406, 15.138], [1.36, 4.73, 20.659], [1.28, 1.303, 22.806], [0.159, 6.554, 22.516], [6.341, 6.602, 18.713], [6.53, 1.301, 22.814], [3.76, 7.989, 19.93], [9.254, 5.689, 19.064], [5.373, 8.465, 18.901], [7.87, 6.576, 20.14], [5.414, 3.052, 22.522], [1.386, 5.507, 16.398], [1.279, 8.303, 22.804], [0.164, 10.052, 22.515], [-0.159, 4.802, 24.331], [5.088, 4.802, 24.335], [9.609, 0.152, 19.498], [2.678, 3.193, 20.138], [9.192, 6.551, 23.908], [7.941, 10.045, 22.328], [6.615, 1.558, 15.711], [4.567, -0.124, 19.618], [9.376, 1.623, 16.573], [7.952, 9.957, 20.243], [2.687, 3.053, 22.324], [9.197, 10.049, 23.908], [7.901, 4.803, 24.282], [7.904, 1.303, 24.283], [0.107, 8.9, 19.074], [2.647, 4.807, 24.278], [6.869, 3.072, 18.207], [10.173, 4.985, 13.657], [6.528, 8.301, 22.812], [2.683, 6.56, 22.322], [0.162, 3.053, 22.516], [2.651, 1.304, 24.277], [3.94, 6.553, 23.907], [5.091, 1.301, 24.334], [2.437, 6.485, 20.159], [6.918, 6.548, 15.32], [7.901, 8.3, 24.285], [2.723, 4.053, 16.644], [3.773, 5.486, 17.787], [3.487, 6.046, 11.762], [9.593, 6.921, 15.33], [6.792, 9.153, 13.352], [0.851, 0.285, 15.45], [2.965, 7.179, 16.702], [2.018, 3.197, 18.241], [5.203, 7.134, 13.299], [7.732, 9.142, 15.885], [8.338, 5.585, 14.755], [6.932, 1.895, 13.151], [1.717, 9.96, 18.536], [9.18, 10.117, 13.634], [1.307, 7.024, 13.704], [9.187, 3.021, 19.955], [9.112, 8.215, 20.328], [8.955, 4.758, 16.584], [1.473, 4.385, 11.67], [6.763, 4.851, 20.591]]}, "run_times": ["melt and quench of 2 cells with the learned potential PET-MAD, 64 runs (163 atoms): 2,901 to 10,385 s each on 4 vCPUs (AMD EPYC, Intel Xeon).", "r²SCAN relaxation, 127 runs (163 atoms): 127 to 1,508 s each on 16 vCPUs (AMD EPYC, Intel Xeon).", "HSE06 single point, 4 runs (163 atoms): 476 to 915 s each on 16 vCPUs (AMD EPYC, Intel Xeon)."]}